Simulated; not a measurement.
{"formula": "Ti5GaAl2", "space_group": "I4/mmm", "property": "plasma frequency and Fermi velocity", "method": {"name": "r²SCAN", "program": "The DFT code and BoltzTraP2 26.3.1", "known_error": "In our tests on 28 metals, its plasma frequencies missed the measured ones by 13% in the median and were mostly too high, most of all in the magnets Fe and FeSn, at 1.7 and 2.6 times the measured."}, "notes": ["BoltzTraP2 interpolated the bands from 2511 irreducible k-points. The sums over the Fermi surface are at 300 K, without spin–orbit coupling. The plasma frequency is Drude's, unscreened. All electrons are taken to have one mean free path λ, which isn't calculated. Correlations that make electrons heavier are left out."], "structure": {"cell": {"a": 3.953, "c": 16.496}, "sites": [["Ti", "2a", 0, 0, 0], ["Ti", "8g", 0, 0.5, 0.125], ["Ga", "2b", 0, 0, 0.5], ["Al", "4e", 0, 0, 0.2494]], "relaxed_in": "r²SCAN", "starting_structure": "a calculated one from the Alexandria database"}, "values": {"plasma_frequency_eV": 3.25, "rms_fermi_velocity_1e5_m_per_s": 2.7, "resistivity_times_mean_free_path_1e-16_ohm_m2": 13.4, "lowest_plasma_frequency_eV": 2.51, "highest_plasma_frequency_eV": 3.57, "resistivity_times_mean_free_path_along_best_axis_1e-16_ohm_m2": 10.9, "resistivity_times_mean_free_path_along_worst_axis_1e-16_ohm_m2": 24.6}, "ground_state": {"method": "r²SCAN", "program": "dft", "energy_above_hull_meV_per_atom": 29, "magnetic_order": "none"}, "notes_on_the_results": {"notes": ["The plasma frequency is 3.57 eV in the ab plane and 2.51 along c, with a root mean square of 3.25. On their own k-mesh, these sums have 0.90 states per eV and atom at the Fermi level.", "The resistivity times λ is 10.9 × 10⁻¹⁶ Ω m² in the ab plane and 24.6 along c, with a harmonic mean of 13.4."]}, "run_times": {"this_property": ["r²SCAN single point with band energies, 2 runs (8 atoms, 400 k-points): 13 s (bands at 65 k-points) and 17 s (bands at 157 k-points) on 4 vCPUs (AMD EPYC).", "r²SCAN single point with band energies, 8 runs (8 atoms, 400 k-points): from 8 s (bands at 320 k-points) to 16 s (bands at 1,256 k-points) on 16 vCPUs (AMD EPYC), summing to 93 s.", "BoltzTraP2, band interpolation and Boltzmann transport, 5 runs (8 atoms, 6 bands): from 4 s (65 irreducible k-points) to 41 s (2,511 irreducible k-points) on 4 vCPUs, summing to 62 s.", "Together these used 31 vCPU-minutes."]}}